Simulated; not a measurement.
{"series": "added S, on bare Mo(100)", "what_changes": "the coverage", "about": "These values are gathered from the members' own records, and the series may have further members that aren't given here. A pair of members is compared in the methods that have both. The methods disagree on it if two put it in opposite orders, each by more than any stated margin, and it's otherwise too close to tell if one is within that margin. Signs are counted likewise. A percentage is null where the mean size is within the margin. Agreement between methods doesn't show that they're right.", "quantities": [{"quantity": "the mean energy of 1/2 S₂(g) → S(surface), in eV", "methods_and_checks": ["r²SCAN+rVV10, on the lowest structures that a search on learned potentials and DFT's relaxations found. A mean or a change counts from the starting surface. RPBE and rev-vdW-DF2 are single points on the r²SCAN+rVV10 structures and lattice, and of those only rev-vdW-DF2 has dispersion. The cell keeps the untreated lattice, so a modified layer can be strained. Energies have no zero-point, thermal or spin–orbit terms, and none is a barrier. Against measurements, r²SCAN+rVV10 overbound atoms on metals by a mean 12% of their bonds (28% for halogens), where RPBE erred by 5%, and its shifts of levels were off by 38%. Both missed our marks."], "members": [{"member": "1.3 per nm², or 1/8 for each (1×1) cell of the unreconstructed face", "note": "The added atoms lie on the surface, and break none of its back bonds. These changes count from a shifted, turned or mirrored copy of the starting surface, which is nearer to this structure. Its own record lists a doubt.", "r²SCAN+rVV10": -4.41, "RPBE": -3.67, "rev-vdW-DF2": -4.2}, {"member": "2.5 per nm², or 1/4 for each (1×1) cell of the unreconstructed face", "note": "The added atoms lie on the surface, and break none of its back bonds. Its own record lists a doubt.", "r²SCAN+rVV10": -4.57, "RPBE": -3.82, "rev-vdW-DF2": -4.36}, {"member": "5.1 per nm², or 1/2 for each (1×1) cell of the unreconstructed face", "note": "The added atoms lie on the surface, and break none of its back bonds. Its own record lists a doubt.", "r²SCAN+rVV10": -4.55, "RPBE": -3.74, "rev-vdW-DF2": -4.3}, {"member": "7.6 per nm², or 3/4 for each (1×1) cell of the unreconstructed face", "note": "The added atoms lie on the surface, and break none of its back bonds. New bonds among the surface's own atoms: 2 Mo–Mo. Its own record lists a doubt.", "r²SCAN+rVV10": -3.92, "RPBE": -3.16, "rev-vdW-DF2": -3.74}, {"member": "10.1 per nm², or 1 for each (1×1) cell of the unreconstructed face", "note": "The added atoms lie on the surface, and break none of its back bonds. New bonds among the surface's own atoms: 4 Mo–Mo. Its own record lists a doubt.", "r²SCAN+rVV10": -3.74, "RPBE": -2.97, "rev-vdW-DF2": -3.59}, {"member": "15.2 per nm², or 3/2 for each (1×1) cell of the unreconstructed face", "note": "Back bonds broken in the cell: 10. Added atoms that lie beneath a neighbour: 4. Atoms other than H, N, O, S and halogens that lie over 1.2 Å from the starting places that they best match: 4 Mo (up to 2.2 Å). New bonds among the surface's own atoms: 6 Mo–Mo. Its own record lists a doubt.", "r²SCAN+rVV10": -3.0, "RPBE": -2.29, "rev-vdW-DF2": -2.9}], "agreement": {"margin": 0.03, "all methods": {"on_each_member's_sign": {"agree": 6, "disagree": 0}, "on_each_pair's_order": {"agree": 14, "disagree": 0, "too_close_to_tell": 1}}, "RPBE against r²SCAN+rVV10": {"on_each_member's_sign": {"agree": 6, "disagree": 0}, "on_each_pair's_order": {"agree": 14, "disagree": 0, "too_close_to_tell": 1}, "mean_difference": 0.757, "mean_absolute_difference_as_percent_of_the_mean_size": 18.8, "mean_absolute_difference_in_changes_between_members_as_percent_of_their_mean_size": 5.6}, "rev-vdW-DF2 against r²SCAN+rVV10": {"on_each_member's_sign": {"agree": 6, "disagree": 0}, "on_each_pair's_order": {"agree": 14, "disagree": 0, "too_close_to_tell": 1}, "mean_difference": 0.183, "mean_absolute_difference_as_percent_of_the_mean_size": 4.5, "mean_absolute_difference_in_changes_between_members_as_percent_of_their_mean_size": 8.9}}}, {"quantity": "the change of the work function, in eV", "methods_and_checks": [{"for": ["1.3 per nm², or 1/8 for each (1×1) cell of the unreconstructed face", "2.5 per nm², or 1/4 for each (1×1) cell of the unreconstructed face", "5.1 per nm², or 1/2 for each (1×1) cell of the unreconstructed face", "7.6 per nm², or 3/4 for each (1×1) cell of the unreconstructed face", "10.1 per nm², or 1 for each (1×1) cell of the unreconstructed face"], "about": "r²SCAN+rVV10, on the lowest structures that a search on learned potentials and DFT's relaxations found. A mean or a change counts from the starting surface. RPBE and rev-vdW-DF2 are single points on the r²SCAN+rVV10 structures and lattice, and of those only rev-vdW-DF2 has dispersion. The cell keeps the untreated lattice, so a modified layer can be strained. Energies have no zero-point, thermal or spin–orbit terms, and none is a barrier. Against measurements, r²SCAN+rVV10 overbound atoms on metals by a mean 12% of their bonds (28% for halogens), where RPBE erred by 5%, and its shifts of levels were off by 38%. Both missed our marks."}, {"for": ["15.2 per nm², or 3/2 for each (1×1) cell of the unreconstructed face"], "about": "r²SCAN+rVV10, on the lowest structures that a search on learned potentials and DFT's relaxations found. A mean or a change counts from the starting surface. RPBE and rev-vdW-DF2 are single points on the r²SCAN+rVV10 structures and lattice, and of those only rev-vdW-DF2 has dispersion. The cell keeps the untreated lattice, so a modified layer can be strained. Energies have no zero-point, thermal or spin–orbit terms, and none is a barrier. Against measurements, r²SCAN+rVV10 overbound atoms on metals by a mean 12% of their bonds (28% for halogens), where RPBE erred by 5%, and its shifts of levels were off by 38%. Both missed our marks. A rebuilt layer's shift of levels depends on the structure that its search ended in, which all the methods share. In 76 such layers a second search moved it by a mean 22% (0.24 eV) in r²SCAN+rVV10, and by up to 2 eV, with a change of sign. It moved 78 plain overlayers' shifts by a mean 4%, and seven of those by 0.05 to 0.5 eV."}], "members": [{"member": "1.3 per nm², or 1/8 for each (1×1) cell of the unreconstructed face", "note": "Its own record lists a doubt.", "r²SCAN+rVV10": -0.12, "RPBE": -0.08, "rev-vdW-DF2": -0.08}, {"member": "2.5 per nm², or 1/4 for each (1×1) cell of the unreconstructed face", "note": "Its own record lists a doubt.", "r²SCAN+rVV10": -0.09, "RPBE": -0.05, "rev-vdW-DF2": -0.07}, {"member": "5.1 per nm², or 1/2 for each (1×1) cell of the unreconstructed face", "note": "Its own record lists a doubt.", "r²SCAN+rVV10": -0.1, "RPBE": -0.02, "rev-vdW-DF2": -0.11}, {"member": "7.6 per nm², or 3/4 for each (1×1) cell of the unreconstructed face", "note": "Its own record lists a doubt.", "r²SCAN+rVV10": 0.38, "RPBE": 0.44, "rev-vdW-DF2": 0.32}, {"member": "10.1 per nm², or 1 for each (1×1) cell of the unreconstructed face", "note": "Its own record lists a doubt.", "r²SCAN+rVV10": 0.6, "RPBE": 0.61, "rev-vdW-DF2": 0.47}, {"member": "15.2 per nm², or 3/2 for each (1×1) cell of the unreconstructed face", "note": "Its own record lists a doubt.", "r²SCAN+rVV10": 1.12, "RPBE": 1.1, "rev-vdW-DF2": 0.94}], "agreement": {"margin": 0.03, "all methods": {"on_each_member's_sign": {"agree": 5, "disagree": 0, "too_close_to_tell": 1}, "on_each_pair's_order": {"agree": 12, "disagree": 0, "too_close_to_tell": 3}}, "RPBE against r²SCAN+rVV10": {"on_each_member's_sign": {"agree": 5, "disagree": 0, "too_close_to_tell": 1}, "on_each_pair's_order": {"agree": 12, "disagree": 0, "too_close_to_tell": 3}, "mean_difference": 0.035, "mean_absolute_difference_as_percent_of_the_mean_size": 10.4, "mean_absolute_difference_in_changes_between_members_as_percent_of_their_mean_size": 7.4}, "rev-vdW-DF2 against r²SCAN+rVV10": {"on_each_member's_sign": {"agree": 6, "disagree": 0}, "on_each_pair's_order": {"agree": 12, "disagree": 0, "too_close_to_tell": 3}, "mean_difference": -0.0533, "mean_absolute_difference_as_percent_of_the_mean_size": 18.3, "mean_absolute_difference_in_changes_between_members_as_percent_of_their_mean_size": 18.2}}}, {"quantity": "the energy to take off Mo(g), in eV", "methods_and_checks": ["r²SCAN+rVV10. Each value is one local removal from the lowest structure that a search found, with ligands from within 5 Å. What stays behind was only relaxed, so a value is an upper bound, and can jump by several eV between members with the atom that was within reach and how well its hole heals. All the methods share those structures, so their agreement doesn't make such a jump a trend in etching. None has been checked against a measurement. RPBE and rev-vdW-DF2 are single points on the r²SCAN+rVV10 structures and lattice, and of those only rev-vdW-DF2 has dispersion. The cell keeps the untreated lattice, so a modified layer can be strained. Energies have no zero-point, thermal or spin–orbit terms, and none is a barrier."], "members": [{"member": "1.3 per nm², or 1/8 for each (1×1) cell of the unreconstructed face", "note": "Bonds cut: 4 Mo–Mo and 1 Mo–S. Its own record lists a doubt.", "r²SCAN+rVV10": 6.35, "RPBE": 5.89, "rev-vdW-DF2": 7.1}, {"member": "2.5 per nm², or 1/4 for each (1×1) cell of the unreconstructed face", "note": "Bonds cut: 4 Mo–Mo and 1 Mo–S. Its own record lists a doubt.", "r²SCAN+rVV10": 6.58, "RPBE": 6.16, "rev-vdW-DF2": 7.4}, {"member": "5.1 per nm², or 1/2 for each (1×1) cell of the unreconstructed face", "note": "Bonds cut: 4 Mo–Mo and 2 Mo–S. Its own record lists a doubt.", "r²SCAN+rVV10": 6.59, "RPBE": 6.01, "rev-vdW-DF2": 7.26}, {"member": "7.6 per nm², or 3/4 for each (1×1) cell of the unreconstructed face", "note": "Bonds cut: 6 Mo–Mo and 3 Mo–S. Its own record lists a doubt.", "r²SCAN+rVV10": 5.96, "RPBE": 5.48, "rev-vdW-DF2": 6.71}, {"member": "10.1 per nm², or 1 for each (1×1) cell of the unreconstructed face", "note": "Bonds cut: 6 Mo–Mo and 4 Mo–S. Its own record lists a doubt.", "r²SCAN+rVV10": 6.87, "RPBE": 6.21, "rev-vdW-DF2": 7.54}, {"member": "15.2 per nm², or 3/2 for each (1×1) cell of the unreconstructed face", "note": "Bonds cut: 3 Mo–Mo and 5 Mo–S. Its own record lists a doubt.", "r²SCAN+rVV10": 7.13, "RPBE": 6.56, "rev-vdW-DF2": 7.84}], "agreement": {"margin": 0.03, "all methods": {"on_each_member's_sign": {"agree": 6, "disagree": 0}, "on_each_pair's_order": {"agree": 14, "disagree": 0, "too_close_to_tell": 1}}, "RPBE against r²SCAN+rVV10": {"on_each_member's_sign": {"agree": 6, "disagree": 0}, "on_each_pair's_order": {"agree": 14, "disagree": 0, "too_close_to_tell": 1}, "mean_difference": -0.528, "mean_absolute_difference_as_percent_of_the_mean_size": 8.0, "mean_absolute_difference_in_changes_between_members_as_percent_of_their_mean_size": 22.2}, "rev-vdW-DF2 against r²SCAN+rVV10": {"on_each_member's_sign": {"agree": 6, "disagree": 0}, "on_each_pair's_order": {"agree": 14, "disagree": 0, "too_close_to_tell": 1}, "mean_difference": 0.728, "mean_absolute_difference_as_percent_of_the_mean_size": 11.1, "mean_absolute_difference_in_changes_between_members_as_percent_of_their_mean_size": 13.9}}}]}